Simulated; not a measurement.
{"formula": "LaPt", "space_group": "Cmcm", "property": "surface energy and work function", "of": {"face": "(0 1 0)", "termination": "Pt, with La at 0.48 Å beneath it as cut"}, "method": {"name": "r²SCAN on a slab", "program": "dft", "known_error": "In our r²SCAN tests, work functions were 0.2 eV too low on average and up to 0.7 (37 faces of 16 crystals), and five elements' mean surface energies within 21% of measurement; compounds' are untested."}, "notes": ["The surface stress is rough: in our test on one face of a metal, it went from 0.8 to 1.9 N/m with the mesh and the thickness.", "The cut breaks 22.1 La–Pt (3.23 Å), 11.0 La–La (3.78 Å) and 11.0 Pt–Pt (3.06 Å) bonds per nm², for the two new faces together.", "The slab is bare and stoichiometric. A learned potential (PET-OMat) chose its cut and starting positions, from which r²SCAN relaxed it. A reconstruction may have been missed, and no other thickness was tried.", "The values leave out spin–orbit coupling."], "structure": {"cell": {"a": 3.987, "b": 11.176, "c": 4.541}, "sites": [["La", "4c", 0, 0.1352, 0.25], ["Pt", "4c", 0, 0.4081, 0.25]], "relaxed_in": "r²SCAN", "starting_structure": "a calculated one from the Materials Project", "slab": {"atoms": 12, "thickness_A": 16.8, "surface_cell": {"a": 3.99, "b": 4.54, "gamma": 90.0}}}, "values": {"surface_energy_J_per_m2": 0.87, "work_function_eV": 3.24, "tensile_surface_stress_averaged_over_directions_N_per_m": 1.2, "outer_atoms_move_out_from_slab_middle_A": {"Pt": -0.2}}, "ground_state": {"method": "r²SCAN", "program": "dft", "energy_above_hull_meV_per_atom": 0, "magnetic_order": "none"}, "notes_on_the_results": {"notes": ["Another cut of this face gives 0.83 J/m²."]}, "run_times": {"this_property": ["The learned potential PET-OMat, first guess at the structure, which DFT may not use (4 atoms): 9 s on 4 vCPUs (AMD EPYC).", "The learned potential PET-OMat, screening and relaxations of candidate slabs, 3 runs (at most 112 atoms): from 23 s (1 face) to 1.9 min (13 faces) on 16 vCPUs, summing to 2.8 min.", "r²SCAN relaxation in a fixed cell, 6 runs (cell with vacuum): from 16 s (12 atoms, 80 k-points, 4 steps) to 92 s (24 atoms, 35 k-points, 4 steps) on 16 vCPUs, summing to 4.2 min.", "r²SCAN single point, 7 runs: from 15 s (8 atoms, 1,050 k-points) to 2.6 min (24 atoms, 70 k-points, cell with vacuum) on 16 vCPUs, summing to 5.6 min.", "r²SCAN single point, 3 runs (4 atoms): from 22 s (2,940 k-points) to 40 s (2,016 k-points) on 4 vCPUs (AMD EPYC), summing to 92 s.", "Together these used 3.5 vCPU-hours.", "These runs were for 6 cuts of its faces together."]}}